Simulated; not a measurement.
{"formula": "HgRuBr2F4", "space_group": "C2/m", "property": "band gap", "method": {"name": "HSE06, without phonons or spin–orbit coupling", "program": "dft", "known_error": "In our one test on a magnet of a 4d or 5d metal HSE06's gap was about 2 eV wider than the measured one, and in 44 magnetic insulators of 3d metals it missed by 0.7 eV on average."}, "notes": ["Whether the gap is direct is judged in the zone of the magnetic cell, which is twice as large as the crystal's primitive cell and folds its bands.", "Spin–orbit coupling, which is left out, may change this gap.", "The remaining notes are on the crystal's structure and ground state.", "The magnetic orders were compared without spin–orbit coupling, which is strong on Ru, and can change which is lowest.", "r²SCAN+rVV10 can choose the wrong magnetic order, or give one to a crystal that really has none."], "caution": "The crystal's structure or ground state is in some doubt; see the notes after the results.", "values": {"band_gap_eV": 2.33, "gap_type": "indirect", "least_direct_gap_eV": 2.38, "band_gap_with_spin_orbit_eV": null}, "structure": {"cell": {"a": 8.998, "b": 7.194, "c": 4.931, "beta": 117.8}, "sites": [["Hg", "2a", 0, 0, 0], ["Ru", "2d", 0, 0.5, 0.5], ["Br", "4i", 0.2342, 0, 0.5354], ["F", "8j", 0.083, 0.3087, 0.8036]], "relaxed_in": "r²SCAN+rVV10", "starting_structure": "a calculated one, made by putting other elements into a structure from the Materials Project or the Crystallography Open Database and relaxing it with the learned potential PET-OMat"}, "ground_state": {"method": "r²SCAN+rVV10", "program": "dft", "energy_above_hull_meV_per_atom": 4, "band_gap_eV": 0.79, "band_gap_with_spin_orbit_eV": 0.78, "magnetic_order": "antiferromagnetic"}, "notes_on_the_results": {"notes": ["HSE06 with spin–orbit coupling isn't set up here for magnets. The change that the coupling makes in r²SCAN+rVV10 would leave a gap of 2.32 eV, but what it does to this partly filled shell there needn't hold in HSE06.", "The remaining notes are on the crystal's structure and ground state.", "The crystal's relaxation began in space group P-1 with 8 atoms in the primitive cell, and ended within 0.03 Å of the higher symmetry of space group C2/m.", "The crystal's strongest bonds, judged by their lengths, formed layers before its relaxation, and now form a three-dimensional network."]}, "run_times": {"this_property": ["HSE06 single point with band energies (16 atoms, 36 k-points, bands at 9 k-points, spin-polarised): 42 s on 16 vCPUs (AMD EPYC)."]}}